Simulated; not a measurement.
{"formula": "CsTl(SO4)2", "space_group": "P-3", "property": "band gap", "method": {"name": "HSE06, without phonons or spin–orbit coupling, but for the values that name the coupling", "program": "dft", "known_error": "In our tests on crystals other than halides to which it gave 4 to 6 eV, HSE06 missed 14 measured band gaps by 0.4 eV on average, nearly always too narrow, and 28 edges of absorption by as much, either way."}, "notes": ["HSE06's band edges were sought on its k-mesh, at points where the ground state's bands lie at or near their edges, and where its own levels pointed to a narrower gap. So a place that symmetry doesn't fix is usually taken from those bands, and is only rough.", "The change that spin–orbit coupling makes to the gap is from HSE06 made self-consistent with it.", "Coordinates of k are in the reciprocal axes of the conventional cell."], "values": {"band_gap_eV": 4.32, "gap_type": "indirect", "valence_top_at": "A", "conduction_bottom_at": "Γ", "least_direct_gap_eV": 4.43, "least_direct_gap_at": "near k = (0, 0, 0.3)", "band_gap_with_spin_orbit_eV": 4.33, "least_direct_gap_with_spin_orbit_eV": 4.43}, "structure": {"cell": {"a": 5.01, "c": 9.06}, "sites": [["Cs", "1a", 0, 0, 0], ["Tl", "1b", 0, 0, 0.5], ["S", "2d", "1/3", "2/3", 0.2943], ["O", "2d", "1/3", "2/3", 0.1339], ["O", "6g", 0.0583, 0.3806, 0.3497]], "relaxed_in": "r²SCAN", "starting_structure": "a calculated one, made by putting other elements into a structure from the Materials Project or the Crystallography Open Database and relaxing it with the learned potential PET-OMat"}, "ground_state": {"method": "r²SCAN", "program": "dft", "energy_above_hull_meV_per_atom": 0, "band_gap_eV": 3.15, "band_gap_with_spin_orbit_eV": 3.16, "magnetic_order": "none"}, "run_times": {"this_property": ["HSE06 single point with band energies, 2 runs (12 atoms, 32 k-points): 8 s (bands at 1 k-point) and 17 s (bands at 2 k-points) on 16 vCPUs.", "HSE06+SOC single point with band energies (12 atoms, 32 k-points, bands at 1 k-point): 52 s on 16 vCPUs (AMD EPYC).", "Together these used 21 vCPU-minutes."]}}